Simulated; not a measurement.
{"formula": "Cs2BaInBi2", "space_group": "Pmc2_1", "property": "relaxed structure and formation energy", "method": {"name": "r²SCAN+rVV10", "program": "dft"}, "notes": ["DFT took every step of the relaxation. No distortion of lower symmetry was looked for, except any that an order of spins or orbitals brings, so the crystal may be unstable against one.", "The hull is built from a list of measured and predicted phases of these elements, in the same method. Most of those were relaxed by a learned potential and then loosely by DFT, which in a few left the potential's cell as it was.", "Without spin–orbit coupling, which lowers free atoms of Tl, Pb, Bi and Po, the cohesive energy is too high.", "The states at the Fermi level are averaged over about 0.1 eV.", "A label such as Cs1 counts that element's sites, in the structure's order.", "The formation energy is relative to bcc Cs, bcc Ba, fcc In and rhombohedral Bi.", "Our list of phases has no other structure of this formula, so none was compared."], "caution": "Some of these results are doubtful; see the notes after them.", "structure": {"cell": {"a": 5.72, "b": 10.401, "c": 8.449}, "sites": [["Cs", "2a", 0, 0.1567, 0], ["Cs", "2b", 0.5, 0.0632, 0.3008], ["Ba", "2a", 0, 0.4727, 0.2931], ["In", "2b", 0.5, 0.321, 0.6413], ["Bi", "2a", 0, 0.2144, 0.5666], ["Bi", "2b", 0.5, 0.3919, 0.0165]], "relaxed_in": "r²SCAN+rVV10", "before_relaxation": {"source": "a calculated one from the Alexandria database", "space_group": "Pmc2_1", "cell": {"a": 5.395, "b": 10.848, "c": 9.391}, "sites": [["Cs", "2a", 0, 0.1653, 0], ["Cs", "2b", 0.5, 0.0919, 0.3291], ["Ba", "2a", 0, 0.4638, 0.3538], ["In", "2b", 0.5, 0.3313, 0.6965], ["Bi", "2a", 0, 0.2028, 0.6026], ["Bi", "2b", 0.5, 0.4057, 0.0713]]}}, "values": {"formation_energy_eV_per_atom": -0.692, "energy_above_hull_meV_per_atom": 33, "cohesive_energy_eV_per_atom": 2.61, "band_gap_eV": 0.0, "states_at_fermi_level_per_eV_per_atom": 0.17, "unenhanced_sommerfeld_coefficient_mJ_per_K2_per_mol_of_atoms": 0.39, "density_g_per_cm3": 6.18, "volume_Å3_per_atom": 41.89, "magnetic_order": "none", "formation_energy_with_spin_orbit_eV_per_atom": -0.684, "band_gap_with_spin_orbit_eV": 0.0, "states_at_fermi_level_with_spin_orbit_per_eV_per_atom": 0.2, "dimensions_of_bonding": 3, "is_polar": true, "nearest_neighbours_Å": {"In–Bi": 3.13, "Ba–Bi": 3.54, "Cs–Bi": 3.71, "Cs–In": 3.93}, "neighbours": {"Cs1": "4 Bi (1 at 3.71, 2 at 3.77 and 1 at 3.90 Å), 4 Cs (2 at 3.95 and 2 at 4.03 Å) and 2 Ba at 4.11 and 4.23 Å", "Cs2": "2 In at 3.93 and 4.22 Å, 6 Cs (2 at 3.95, 2 at 4.03 and 2 at 4.42 Å) and 5 Bi (2 at 3.96, 1 at 4.18 and 2 at 4.52 Å) [1 more Bi at 5.07 Å]", "Ba": "6 Bi at 3.54 to 3.79 Å, 2 In at 3.80 Å, 2 Cs at 4.11 and 4.23 Å and 2 Ba at 4.26 Å", "In": "4 Bi (2 at 3.13, 1 at 3.17 and 1 at 3.25 Å), 2 Ba at 3.80 Å and 2 Cs at 3.93 and 4.22 Å", "Bi1": "2 In at 3.13 Å (132° apart), 2 Ba at 3.54 and 3.78 Å and 6 Cs (4 at 3.71 to 3.96 and 2 at 4.52 Å) [1 more Cs at 4.82 Å]", "Bi2": "2 In at 3.17 and 3.25 Å (123° apart), 4 Ba (2 at 3.70 and 2 at 3.79 Å) and 3 Cs (2 at 3.77 and 1 at 4.18 Å)"}, "lowest_mixture_of_other_formulas": [{"formula": "Cs6InBi3", "space_group": "P2_1/m", "share_of_atoms": 0.344, "formation_energy_eV_per_atom": -0.579, "structure_is_by_analogy": true}, {"formula": "Cs7In4Bi6", "space_group": "P-1", "share_of_atoms": 0.308, "formation_energy_eV_per_atom": -0.53, "structure_is_from": "the Materials Project"}, {"formula": "Ba5Bi4", "space_group": "Cmce", "share_of_atoms": 0.273, "formation_energy_eV_per_atom": -1.187, "structure_is_by_analogy": true}, {"formula": "BaIn4", "space_group": "I4/mmm", "share_of_atoms": 0.075, "formation_energy_eV_per_atom": -0.516, "structure_is_from": "the Materials Project"}], "energy_above_that_mixture_meV_per_atom": 33}, "notes_on_the_results": {"notes": ["The values with spin–orbit coupling rest on a further run, with no atom moved. All the others leave it out. The coupling's change in the states at the Fermi level is only rough, above all near a band's edge, since its tetrahedra aren't corrected for the bands' curvature.", "The crystal's relaxation moved far from the starting structure.", "Started from a learned potential's guess instead, DFT relaxes the crystal into another form, which isn't clearly lower.", "No moments survive from a start with parallel spins.", "Its electrons could fill whole bands, but these overlap the next by at least 1.69 eV."], "on_the_method": {"known_error": "On compounds with a large volume per atom in our tests, it missed measured formation enthalpies by 0.06 eV per atom and volumes by 1.7% on average. Its competing phases and elements may have used any of our builds. Put on one zero, their energies agreed within 0.13 meV per atom in nine of ten, but about one magnetic run in fifty ended in another state."}}, "run_times": {"relaxation_and_ground_state": ["The learned potential PET-MAD, first guess at the structure, which DFT may not use (12 atoms): 14 s on 4 vCPUs (AMD EPYC).", "r²SCAN+rVV10 single point, 4 runs (12 atoms): from 15 s (72 k-points, light settings) to 66 s (24 k-points, spin-polarised) on 4 vCPUs (Intel Xeon), summing to 2.0 min.", "r²SCAN+rVV10 single point, 2 runs (12 atoms, 72 k-points, spin-polarised, light settings): 12 to 22 s each on 16 vCPUs.", "r²SCAN+rVV10 relaxation, 6 runs (12 atoms): from 19 s (45 k-points, 5 steps) to 69 s (200 k-points, 8 steps) on 16 vCPUs, summing to 4.2 min.", "r²SCAN+rVV10 single point with band energies (12 atoms, 90 k-points, bands at 114 k-points): 31 s on 16 vCPUs (Intel Xeon).", "r²SCAN+rVV10 single point with density of states (12 atoms, 54 k-points, 432-point k-mesh for the density of states): 30 s on 16 vCPUs (Intel Xeon).", "r²SCAN+rVV10+SOC single point with density of states (12 atoms, 54 k-points, 432-point k-mesh for the density of states): 2.1 min on 16 vCPUs (Intel Xeon).", "Together these used 2.3 vCPU-hours."]}}